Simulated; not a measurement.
{"formula": "SrTi(AsO4)2", "space_group": "P-3", "property": "effective masses", "method": {"name": "r²SCAN without spin–orbit coupling or phonons, as the bare bands' conductivity masses, averaged over each edge's carriers at 300 K", "program": "The DFT code and BoltzTraP2 26.3.1"}, "notes": ["A carrier's mass is the harmonic mean over directions.", "The distance to the next band is the least at one k-point, among the states within 0.1 eV of the edge.", "Coordinates of k are in the reciprocal axes of the conventional cell.", "The remaining notes are on the crystal's structure and ground state.", "In a wide-gap oxide of Ti, V, Nb, Ta, Mo or W, the gap in r²SCAN is typically 0 to 15% below the measured edge of absorption, by our tests."], "caution": "Some of these results are doubtful; see the notes after them.", "structure": {"cell": {"a": 5.113, "c": 7.154}, "sites": [["Sr", "1a", 0, 0, 0], ["Ti", "1b", 0, 0, 0.5], ["As", "2d", "1/3", "2/3", 0.2574], ["O", "2d", "1/3", "2/3", 0.0264], ["O", "6g", 0.0596, 0.3242, 0.3334]], "relaxed_in": "r²SCAN", "starting_structure": "a calculated one from the Alexandria database"}, "values": {"electron_mass_mₑ": 3.1, "electron_masses_by_direction_mₑ": {"in the ab plane": 2.3, "along c": 9.6}, "electron_density_of_states_mass_mₑ": 6.6, "effective_density_of_conduction_states_at_300_K_per_cm3": 4.3e+20, "conduction_bottom_at": "M", "distance_to_the_next_conduction_band_eV": 0.24, "hole_mass_mₑ": 2.8, "hole_masses_by_direction_mₑ": {"in the ab plane": 2.3, "along c": 5.3}, "hole_density_of_states_mass_mₑ": 4.1, "effective_density_of_valence_states_at_300_K_per_cm3": 2.1e+20, "valence_top_at": "near k = (0.33, 0.33, 0.13)", "distance_to_the_next_valence_band_eV": 0.36}, "ground_state": {"method": "r²SCAN", "program": "dft", "energy_above_hull_meV_per_atom": 49, "magnetic_order": "none"}, "notes_on_the_results": {"on_the_method": {"known_error": "We have no test on bands as narrow as its electrons', whose masses depend strongly on the functional, and whose real carriers often hop as small polarons, while in our tests the holes' masses of nine semiconductors were 13% off HSE06's."}}, "run_times": {"this_property": ["r²SCAN single point with band energies, 3 runs (12 atoms, 72 k-points): from 5 s (bands at 1 k-point) to 14 s (bands at 68 k-points) on 4 vCPUs (AMD EPYC), summing to 27 s.", "r²SCAN single point with band energies, 3 runs (12 atoms, 72 k-points): from 7 s (bands at 285 k-points) to 9 s (bands at 320 k-points) on 16 vCPUs (AMD EPYC), summing to 25 s.", "BoltzTraP2, band interpolation and Boltzmann transport (12 atoms, 5 bands, 323 irreducible k-points): 7 s on 4 vCPUs (AMD EPYC).", "Together these used 8.9 vCPU-minutes."]}}